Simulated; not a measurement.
{"formula": "K2NaAg3(CN)6", "space_group": "P-31m", "property": "electric field gradients and quadrupole couplings", "method": {"name": "r²SCAN", "program": "dft", "known_error": "In our tests on 74 crystals, 83 quadrupole couplings of various elements lay typically 10% from the measured ones, and within 25% four times in five, though small ones can be far off."}, "notes": ["The gradients are for atoms at rest. Vzz is the tensor's principal value of largest size. A coupling is the size of eQVzz/h, for the isotope's tabulated quadrupole moment Q (Stone, IAEA, INDC(NDS)-0833, 2021).", "The remaining notes are on the crystal's structure and ground state.", "The gap in r²SCAN is typically 20 to 30% too narrow, by our tests."], "values": {"sites": {"K": {"Vzz_1e21_V_per_m2": 0.26, "asymmetry": 0.0, "isotope": "39K", "quadrupole_coupling_size_MHz": 0.385, "highest_NQR_line_MHz": 0.193}, "Na": {"Vzz_1e21_V_per_m2": 0.0}, "Ag": {"Vzz_1e21_V_per_m2": -33.6, "asymmetry": 0.03}, "C": {"Vzz_1e21_V_per_m2": -6.35, "asymmetry": 0.0}, "N": {"Vzz_1e21_V_per_m2": -8.13, "asymmetry": 0.01, "isotope": "14N", "quadrupole_coupling_size_MHz": 4.02, "highest_NQR_line_MHz": 3.02}}}, "structure": {"cell": {"a": 6.883, "c": 8.684}, "sites": [["K", "2c", "1/3", "2/3", 0], ["Na", "1a", 0, 0, 0], ["Ag", "3g", 0.5, 0, 0.5], ["C", "6k", 0.3642, 0, 0.2908], ["N", "6k", 0.2942, 0, 0.169]], "relaxed_in": "r²SCAN", "starting_structure": "a measured one from the Crystallography Open Database"}, "ground_state": {"method": "r²SCAN", "program": "dft", "energy_above_hull_meV_per_atom": 208, "magnetic_order": "none"}, "notes_on_the_results": {"notes": ["At Na, Vzz is under 0.005 in size, and is counted as zero."]}, "run_times": {"this_property": ["r²SCAN single point with electric field gradients (18 atoms, 150 k-points): 20 s on 4 vCPUs (AMD EPYC)."]}}